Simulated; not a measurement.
{"property": "adsorption energy", "adsorbate": "SiMe3(NHSiMe3)", "adsorbate_name": "hexamethyldisilazane", "adsorbate_formula": "C6H19NSi2", "surface": "bare Al(111)", "series": ["Adsorption of trimethylsilyl compounds, Me3SiX, on bare Al(111), changing the group X", "Adsorption of SiMe3(NHSiMe3) on the close-packed faces of bare metals, changing the metal"], "definition": "The energy of the slab with one adsorbate, less those of the relaxed clean slab and the free adsorbate, so that a negative one means binding. It has no zero-point, thermal or spin–orbit term.", "method": "Plane-wave PAW DFT, with a dipole correction and Gaussian smearing of 0.2 eV, extrapolated to none. r²SCAN+rVV10 relaxed the slabs at a cutoff of 570 eV with a shifted 2×2 mesh, and their energies are single points with a Γ-centred 3×3 mesh. rev-vdW-DF2 and vdW-DF2 each relaxed the lowest structure and its references again, with no search of its own (so a looser form may be lower in it) and with the slab scaled to its own lattice, at 510 eV (570 for vdW-DF2). The free adsorbate is in a box, at Γ with 0.01 eV of smearing, relaxed from a conformer that the learned potential OrbMol chose. The DFT code's cutoffs are the middle of a smooth edge, and its single points have its search for lower electronic states. The slab's runs have no spin.", "slab": "The slab was cut from the bulk crystal, with 4 atomic layers. The lowest 2 are held at the bulk's places. Its cell has 64 Al, and one adsorbate on one side, which is 0.91 per nm².", "search": "The learned potential PET-MAD with D3 and another learned potential proposed poses from 240 starts and 48 further moves. DFT took a few steps in 10 trials, and went on to relax 5. The search was for the whole molecule, and didn't look for its reactions, whose products may lie much lower. Starts were put in contact, so a barrier may lie between the gas and a structure here.", "known_errors": "Against 16 measured energies of NH₃ and small organic molecules on Cu, Ag, Au and Pt, r²SCAN+rVV10 failed our check. It missed them by 0.22 eV on average (31% of their mean), always binding too strongly, and changes between like cases by 0.22 eV (42%). The other methods' errors in the energies were 11% in rev-vdW-DF2, 34% in vdW-DF2 and 55% in RPBE (4 cases). None of those adsorbates had Si. Against the RPA on its own structures, on Cu, Ru, Mo and TiN, r²SCAN+rVV10 bound molecules more strongly by 0.42 eV on average (44%, in 38 cases), and atoms and radicals by 0.45 eV (12%, in 17). rev-vdW-DF2 did so by 21% and 13%. In 70 random cases, two searches that were at least as thorough as this one differed by over 0.05 eV in five (by up to 1.2 eV, or about 50%), and in a sixth only one of them found a minimum with the molecule whole. So a lower structure is missed in a few per cent or more. In 25 cases, 1.3 to 2 times the area moved the energy by 0.02 eV on average (1%), and 0.19 at most. On ten metallic faces two more held layers moved CO's and O's energies by 0.06 eV on average (2%), and by 0.13 at most.", "adsorption_energy_eV": {"r²SCAN+rVV10": -0.53, "rev-vdW-DF2": -0.58, "vdW-DF2": -0.56}, "agreement": "The 3 functionals agree on the sign. They span 0.05 eV, or 9% of r²SCAN+rVV10's value.", "log10_of_the_desorption_rate_per_s": {"about": "Only an estimate, which takes the binding energy for the barrier. Its prefactor of 1e16 per second is assumed, and could be off by two or three powers of ten. Each 0.1 eV of error in the energy is about another, and r²SCAN+rVV10 mostly binds too strongly, so the true rate is probably higher, and may lie outside the range. A reaction may come first.", "150 °C": {"r²SCAN+rVV10": 10, "range_over_the_functionals": [9, 10]}, "300 °C": {"r²SCAN+rVV10": 11, "range_over_the_functionals": [11, 11]}}, "in_r²SCAN+rVV10": {"geometry": {"about": "A bond here is a distance within 0.4 Å of the sum of two covalent radii, or 0.3 Å with H.", "binding": "No atom of it is within bonding distance of the surface, and it has no ordinary hydrogen bond.", "pair_that_comes_nearest_to_a_bond_ang": {"adsorbate H to surface Al": 3.0}, "height_of_its_lowest_C_over_the_outermost_Al_ang": 3.8, "largest_move_in_the_slab_but_for_H_ang": {"Al": 0.04}, "shortest_distance_to_its_periodic_images_ang": 3.75}, "parts_of_the_energy_eV": {"straining_the_slab": -0.01, "straining_the_adsorbate": 0.03, "between_its_periodic_images_without_the_slab": -0.02, "joining_the_two_in_those_shapes": -0.53}, "rVV10's_term_within_the_whole_eV": -0.41, "bader_charges_e": {"warning": "Some basins in these runs were ill defined or lay off the nuclei, so these charges are less sure than usual.", "net_on_the_adsorbate's_atoms": -0.09}, "dipole_of_the_free_adsorbate_debye": 0.47, "work_function_clean_and_covered_eV": [4.17, 4.1], "other_relaxed_structures": [{"binding": "Its N is bonded to 1 Al of the surface.", "closest_bonds": ["adsorbate N (which had bonds to 1 H and 2 Si) to surface Al, 2.31 Å"], "energy_from_the_same_zero_eV": -0.14}], "structure": {"about": "In Å, from the slab's nearest atom, with z along the outward normal.", "cell_ang": [[11.281, 0.0, 0.0], [-5.641, 9.77, 0.0], [0.0, 0.0, 31.0]], "adsorbate": ["Si -4.28 -1.05 4.63", "C -4.49 -1.13 6.48", "H -5.13 -0.33 6.85", "H -4.95 -2.09 6.76", "H -3.53 -1.07 7.01", "C -5.95 -1.33 3.82", "H -5.86 -1.29 2.73", "H -6.67 -0.57 4.12", "H -6.36 -2.31 4.07", "C -3.10 -2.40 4.10", "H -2.12 -2.28 4.57", "H -2.94 -2.38 3.01", "H -3.47 -3.39 4.36", "C -2.70 3.23 3.99", "Si -2.37 1.49 4.59", "C -2.15 1.47 6.44", "C -0.77 0.88 3.82", "N -3.73 0.52 4.13", "H -2.90 3.25 2.92", "H -1.84 3.89 4.17", "H -3.57 3.67 4.49", "H -3.07 1.73 6.97", "H -1.82 0.50 6.81", "H -1.38 2.20 6.73", "H 0.09 1.49 4.12", "H -0.83 0.91 2.73", "H -0.56 -0.15 4.11", "H -4.21 0.87 3.30"], "nearest_atoms_of_the_slab": ["Al 0.00 0.00 0.00", "Al -5.65 0.01 0.00", "Al -7.06 -2.44 0.00", "Al -1.41 2.45 -0.01", "Al -4.24 -2.44 0.00", "Al -4.24 2.45 0.01", "Al -2.83 4.89 0.01", "Al -1.41 -2.44 0.02", "Al -2.83 0.00 0.02", "Al 1.41 2.44 0.02", "Al -2.82 -4.88 0.03"]}}, "as_the_other_functionals_relaxed_it": {"rev-vdW-DF2": {"lattice_longer_by_percent": 1.3, "distance_from_its_H_to_Al_ang": 2.9}, "vdW-DF2": {"lattice_longer_by_percent": 2.6, "distance_from_its_H_to_Al_ang": 3.2}}, "orbital_levels_from_the_vacuum_eV": {"about": "An empty level within 1.2 eV of the vacuum is left out.", "r²SCAN+rVV10": {"free_adsorbate": {"highest_filled": -5.75}}}, "runs_below": "They are those on the slab with its adsorbate, and any that ran out of memory. The references' had like inputs, and are left out with their warnings. The first steps were stopped after six on purpose, which the DFT code can call a failure.", "run_times": ["run in the DFT code that needed more memory: 43 s on 8 vCPUs (AMD EPYC).", "relaxations with a learned potential, and not DFT (92 atoms): 60 s on one shared H100.", "search for poses with the learned potential PET-MAD-S 1.6.0 and D3 (92 atoms): 1,444 s on 16 vCPUs (AMD EPYC).", "r²SCAN+rVV10 first steps from several poses in the DFT code, 3 runs (92 atoms): 190 to 1,184 s each on 8 vCPUs (AMD EPYC, Intel Xeon).", "r²SCAN+rVV10 relaxation, 3 runs (92 atoms): 36 to 203 s each on 8 vCPUs (AMD EPYC, Intel Xeon).", "r²SCAN+rVV10 single point, 6 runs (92 atoms): 68 to 194 s each on 8 vCPUs (AMD EPYC, Intel Xeon).", "rev-vdW-DF2 relaxation (92 atoms): 168 s on 8 vCPUs (Intel Xeon).", "rev-vdW-DF2 single point (92 atoms): 67 s on 8 vCPUs (Intel Xeon).", "vdW-DF2 relaxation (92 atoms): 207 s on 8 vCPUs (Intel Xeon).", "vdW-DF2 single point (92 atoms): 67 s on 8 vCPUs (Intel Xeon)."]}